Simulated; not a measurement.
{"guest": "Ga", "face": "Mo(110)", "about": "Ga in place of Mo, from the face inwards. That bears on whether it gathers at the face of a growing film of Mo, or is buried in it. The face was cut from the crystal with a = 3.15 Å.", "method": "Plane-wave PAW DFT in VASP 6.6.1, with its usual datasets at 450 eV. rev-vdW-DF2 made the structures, from the proposals of the learned potential PET-MAD. RPBE, BEEF-vdW and r²SCAN+rVV10 are single points on those, with all lengths scaled to each one's own lattice. The face is an ideal one, in a small cell with no other defect, and energies are electronic unless they say otherwise. The slab is Mo48, 11.1 Å thick with its lowest 16 atoms held, in a cell of 0.56 nm² by 24.6 Å. Its k-mesh is 3×3 for structures and 5×5 for energies, which are extrapolated from a Gaussian smearing of 0.2 eV, and have a dipole correction. The slab's runs have no spin, and each state was tested for a magnet from one start in rev-vdW-DF2. Against rev-vdW-DF2's, lengths are +0.9% in RPBE, +0.6% in BEEF-vdW, +0.0% in r²SCAN+rVV10. The guest is counted from GaH3 less 3/2 H2, in the gas, and the atom that it replaces from solid Mo.", "search": "One Mo atom was replaced in each of 3 of its planes. At each site, PET-MAD relaxed 32 starts up to 1.5 Å off the site, and DFT the lowest one or two that stayed within 2.4 Å of it and left the other atoms on theirs. Any structure in which whole planes of the film had slid was set aside, even if lower, since these values are for the unfaulted film. The guest may be lower between the atoms, on top of the face, or where a neighbour has filled the site, none of which is sought here, and nor is any barrier.", "known_errors": ["Our check against measurements, mostly quoted ones, had only lone atoms in pure metals, with no halogen and only two on a lattice site. It added the interstitials' zero-point energies. For the deepest H's energy against the enthalpy of solution in the bulk, in 14 cases (H), rev-vdW-DF2 was off by a mean 0.11 eV (24% of their mean size), and by 21% in the changes between them, which met our mark. The first figure is 42% in RPBE, 52% in BEEF-vdW and 23% in r²SCAN+rVV10. For the face's state against the deepest, beside the enthalpy of segregation, in 15 cases (C, S, Si and H), rev-vdW-DF2 was off by a mean 0.29 eV (23% of their mean size), and by 56% in the changes between them, which missed our mark. The first figure is 25% in RPBE, 25% in BEEF-vdW and 30% in r²SCAN+rVV10. Those on a lattice site were off by 0.70 eV (50%) and 0.75 eV (79%), against measurements that we had marked beforehand as weak.", "In random samples, the differences between a case's states and tops moved by a mean 0.01 eV (1% of their mean size) and at most 0.10 eV, in 174 cases, with two more k-points each way in rev-vdW-DF2. Lone atoms' formation energies then moved by a mean 0.01 eV (1% of their mean size) and at most 0.14 eV, in 171 cases. The Bader charges' grid wasn't tested.", "Our DFT code, a second code with its own datasets, differed on the energies between states and tops by a mean 0.02 eV (1% of their mean size) and at most 0.14 eV, in 122 cases, and in r²SCAN+rVV10 by a mean 0.02 eV (1% of their mean size) and at most 0.15 eV, in 122 cases. It didn't repeat the formation energies.", "On lattice sites, a larger slab moved those differences in rev-vdW-DF2 by a mean 0.11 eV (13% of their mean size) and at most 0.53 eV, in 18 cases, and the formation energies by a mean 0.09 eV (5% of their mean size) and at most 0.59 eV, in 20 cases.", "Between the atoms, a larger slab moved those differences in rev-vdW-DF2 by a mean 0.08 eV (4% of their mean size) and at most 0.37 eV, in 9 cases, and the formation energies by a mean 0.05 eV (4% of their mean size) and at most 0.20 eV, in 9 cases.", "With three times the starts, on the same potential, 1 of 119 states and 1 of 15 tops were new or over 0.05 eV lower."], "sites": [{"site_under_the_outermost_atoms_Å": 0.0, "the_guest_lies": "in the site", "formation_energy_eV": {"rev-vdW-DF2": -2.81, "RPBE": -2.4, "BEEF-vdW": -2.66, "r²SCAN+rVV10": -2.95, "range": "0.55 eV, 20% of their mean size", "signs": "agree"}, "energy_over_that_at_4.4_Å_eV": {"rev-vdW-DF2": -1.24, "RPBE": -1.19, "BEEF-vdW": -1.23, "r²SCAN+rVV10": -1.23, "range": "0.05 eV, 4% of their mean size", "signs": "agree"}, "in_rev-vdW-DF2": {"move_off_the_site_Å": 0.25, "height_over_the_clean_face's_outermost_atoms_Å": 0.25, "nearest_neighbours_Å": {"Mo": [2.79, 2.79, 2.79, 2.79, 2.88, 2.88, 3.11, 3.11, 3.23, 3.23]}, "bader_charge_e": -0.23, "largest_move_of_a_film_atom_Å": 0.07, "it_and_its_neighbours_Å": "Ga 0.00 0.00 0.25; Mo 2.61 0.96 -0.03; Mo 0.03 2.78 -0.03; Mo -2.61 -0.96 -0.03; Mo -0.03 -2.78 -0.03; Mo 1.30 -0.92 -2.15; Mo -1.30 0.92 -2.15; Mo -2.53 1.79 0.02; Mo 2.53 -1.79 0.02; Mo -1.27 -1.79 -2.11; Mo 1.27 1.79 -2.11"}}, {"site_under_the_outermost_atoms_Å": 2.1, "the_guest_lies": "in the site", "formation_energy_eV": {"rev-vdW-DF2": -1.41, "RPBE": -1.05, "BEEF-vdW": -1.27, "r²SCAN+rVV10": -1.56, "range": "0.51 eV, 39% of their mean size", "signs": "agree"}, "energy_over_that_at_4.4_Å_eV": {"rev-vdW-DF2": 0.16, "RPBE": 0.17, "BEEF-vdW": 0.16, "r²SCAN+rVV10": 0.16, "range": "0.01 eV, 6% of their mean size", "signs": "agree"}, "in_rev-vdW-DF2": {"move_off_the_site_Å": 0.02, "height_over_the_clean_face's_outermost_atoms_Å": -2.14, "nearest_neighbours_Å": {"Mo": [2.73, 2.73, 2.76, 2.76, 2.76, 2.76, 2.76, 2.76, 3.02, 3.02, 3.12, 3.12, 3.13, 3.13]}, "bader_charge_e": -0.12, "largest_move_of_a_film_atom_Å": 0.09, "it_and_its_neighbours_Å": "Ga 0.00 0.00 -2.14; Mo 1.35 -0.96 0.03; Mo -1.35 0.96 0.03; Mo -1.30 0.92 -4.40; Mo 1.30 -0.92 -4.40; Mo -0.01 -2.76 -2.13; Mo -2.60 -0.93 -2.13; Mo 2.60 0.93 -2.13; Mo 0.01 2.76 -2.13; Mo -1.27 -1.80 -0.08; Mo 1.27 1.80 -0.08; Mo 1.28 1.81 -4.35; Mo -1.28 -1.81 -4.35; Mo -2.56 1.81 -2.13; Mo 2.56 -1.81 -2.13"}}, {"site_under_the_outermost_atoms_Å": 4.4, "the_guest_lies": "in the site", "formation_energy_eV": {"rev-vdW-DF2": -1.57, "RPBE": -1.21, "BEEF-vdW": -1.43, "r²SCAN+rVV10": -1.72, "range": "0.51 eV, 34% of their mean size", "signs": "agree"}, "in_rev-vdW-DF2": {"move_off_the_site_Å": 0.04, "height_over_the_clean_face's_outermost_atoms_Å": -4.41, "nearest_neighbours_Å": {"Mo": [2.74, 2.74, 2.76, 2.76, 2.76, 2.76, 2.78, 2.78, 3.09, 3.09, 3.13, 3.13, 3.14, 3.14]}, "bader_charge_e": -0.16, "largest_move_of_a_film_atom_Å": 0.05, "it_and_its_neighbours_Å": "Ga 0.00 0.00 -4.41; Mo 1.31 -0.92 -6.63; Mo -1.31 0.92 -6.63; Mo -2.60 -0.93 -4.38; Mo -0.01 -2.76 -4.38; Mo 2.60 0.93 -4.38; Mo 0.01 2.76 -4.38; Mo -1.30 0.92 -2.12; Mo 1.30 -0.92 -2.12; Mo 1.27 1.80 -6.57; Mo -1.27 -1.80 -6.57; Mo -2.55 1.81 -4.37; Mo 2.55 -1.81 -4.37; Mo -1.27 -1.80 -2.17; Mo 1.27 1.80 -2.17"}}], "run_times": ["rev-vdW-DF2 single points on a crystal at several volumes in VASP (1 atoms): 353 s on 16 vCPUs (AMD EPYC).", "RPBE single points on a crystal at several volumes in VASP (1 atoms): 25 s on 16 vCPUs (AMD EPYC).", "BEEF-vdW single points on a crystal at several volumes in VASP (1 atoms): 420 s on 16 vCPUs (AMD EPYC).", "r²SCAN+rVV10 single points on a crystal at several volumes in VASP (1 atoms): 94 s on 16 vCPUs (AMD EPYC).", "a search with the learned potential PET-MAD, 4 runs (48 atoms): 31 to 61 s each on 16 vCPUs (AMD EPYC, Intel Xeon).", "rev-vdW-DF2 relaxation of a slab in VASP, with the learned potential PET-MAD choosing the steps, 5 runs (48 atoms): 912 to 1,220 s each on 16 vCPUs (AMD EPYC).", "rev-vdW-DF2 single point on a slab in VASP, with Bader's charges by critic2, 4 runs (48 atoms): 968 to 1,415 s each on 16 vCPUs (AMD EPYC).", "RPBE, BEEF-vdW and r²SCAN+rVV10 single points on a slab in VASP, 4 runs (48 atoms): 3,293 to 6,045 s each on 16 vCPUs (AMD EPYC, Intel Xeon).", "rev-vdW-DF2 test for spin in VASP, 4 runs (48 atoms): 1,898 to 11,022 s each on 16 vCPUs (AMD EPYC, Intel Xeon).", "rev-vdW-DF2 relaxation of a molecule, and its single points in four functionals, in VASP, 2 runs (2 to 4 atoms): 132 to 321 s each on 16 vCPUs (AMD EPYC)."]}